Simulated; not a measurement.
{"formula": "NaCaB5O6(OH)6·5H2O", "space_group": "P-1", "property": "the elastic constants, and the bulk, shear and Young's moduli", "method": {"name": "small strains, starting from the crystal as relaxed in rev-vdW-DF2", "program": "VASP 6.6.1", "run_in": "rev-vdW-DF2", "as_run": ["VASP strained the relaxed crystal, in rev-vdW-DF2."], "in_general": "The cell is strained slightly along each independent direction, its atoms are relaxed, and the elastic constants are read from the stresses, in the ground state's own method and magnetic order. The moduli are Hill's means for a dense polycrystal at 0 K. They say how a perfect crystal gives at first, and nothing of when it yields or breaks. Our DFT code, VASP or ABINIT gives the forces and stresses, and our own scripts fit the constants to them. Outside our DFT code they also relax the atoms, and they correct VASP's stress for its cutoff."}, "notes": ["VASP strained the relaxed crystal, in rev-vdW-DF2."], "values": {"bulk_modulus_in_GPa": 41, "shear_modulus_in_GPa": 20, "Young's_modulus_in_GPa": 51}, "structure": {"cell": {"a": 6.604, "b": 8.712, "c": 12.784, "alpha": 105.18, "beta": 90.53, "gamma": 108.32}, "sites": [["Na", "2i", 0.2463, 0.4747, 0.0004], ["Ca", "2i", 0.2992, 0.143, 0.5256], ["H", "2i", 0.0315, 0.7866, 0.5551], ["H", "2i", 0.0939, 0.5849, 0.8406], ["H", "2i", 0.0661, 0.0838, 0.7076], ["H", "2i", 0.0962, 0.0968, 0.9195], ["H", "2i", 0.1269, 0.1466, 0.1073], ["H", "2i", 0.1188, 0.4037, 0.328], ["H", "2i", 0.131, 0.8239, 0.8182], ["H", "2i", 0.1764, 0.4332, 0.6305], ["H", "2i", 0.2985, 0.0749, 0.729], ["H", "2i", 0.3378, 0.1862, 0.9721], ["H", "2i", 0.291, 0.5833, 0.4933], ["H", "2i", 0.3232, 0.8037, 0.0916], ["H", "2i", 0.3298, 0.8001, 0.9641], ["H", "2i", 0.4246, 0.5348, 0.6447], ["H", "2i", 0.3929, 0.3593, 0.8014], ["H", "2i", 0.4917, 0.4453, 0.181], ["B", "2i", 0.1039, 0.6475, 0.2283], ["B", "2i", 0.2226, 0.7639, 0.4287], ["B", "2i", 0.2088, 0.1884, 0.275], ["B", "2i", 0.3328, 0.9473, 0.2995], ["B", "2i", 0.428, 0.824, 0.7701], ["O", "2i", 0.0023, 0.4846, 0.8619], ["O", "2i", 0.0614, 0.1118, 0.171], ["O", "2i", 0.075, 0.8406, 0.4955], ["O", "2i", 0.0943, 0.6243, 0.3311], ["O", "2i", 0.1406, 0.3125, 0.3533], ["O", "2i", 0.1881, 0.1878, 0.9813], ["O", "2i", 0.2124, 0.797, 0.2091], ["O", "2i", 0.2061, 0.0607, 0.3303], ["O", "2i", 0.2213, 0.1485, 0.711], ["O", "2i", 0.243, 0.7636, 0.8181], ["O", "2i", 0.3127, 0.4356, 0.5981], ["O", "2i", 0.3448, 0.7019, 0.494], ["O", "2i", 0.3821, 0.8974, 0.3945], ["O", "2i", 0.3939, 0.7739, 0.024], ["O", "2i", 0.431, 0.2657, 0.2435], ["O", "2i", 0.4648, 0.97, 0.7419], ["O", "2i", 0.4833, 0.4638, 0.855]], "relaxed_in": "rev-vdW-DF2", "starting_structure": "a measured one from the Crystallography Open Database"}, "notes_on_the_results": {"notes": ["Elastic constants in GPa (atoms relaxed under strains of about 1%, x along a and y in the plane of a and b): C₁₁ = 82.4, C₁₂ = 19.2, C₁₃ = 21.8, C₂₂ = 88.8, C₂₃ = 26.5, C₃₃ = 67.7, C₄₄ = 19.4, C₅₅ = 15.3, C₆₆ = 14.2, C₁₄ = 1.2, C₁₅ = 0.0, C₁₆ = 4.4, C₂₄ = −6.6, C₂₅ = 1.0, C₂₆ = 6.9, C₃₄ = −1.5, C₃₅ = −0.6, C₃₆ = 2.8, C₄₅ = 4.1, C₄₆ = 0.5, C₅₆ = −0.6.", "A polycrystal, by Hill's mean: bulk modulus 40.5 GPa, shear modulus 19.7 GPa, Young's modulus 50.9 GPa, Poisson's ratio 0.29."]}, "run_times": {"this_calculation": ["The learned potential PET-OMat, finite-difference Hessian to precondition DFT's relaxation, 13 runs (80 atoms): 64 to 87 s each on 4 vCPUs (AMD EPYC), summing to 17 min.", "VASP, rev-vdW-DF2 relaxation in a fixed cell for the elastic constants, 13 runs (80 atoms, 30 k-points): from 20 min (2 steps) to 1.7 h (4 steps) on 32 vCPUs, summing to 11 h.", "Together these used 366 vCPU-hours."]}}